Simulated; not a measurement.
{"formula": "Nb9PdAs7", "space_group": "P-6", "property": "surface energy and work function", "of": {"face": "(1 0 -1 0)", "terminations": ["Nb, with Pd at 0.25 Å and NbAs at 0.95 Å beneath it as cut", "As, with NbAs at 0.60 Å beneath it as cut"]}, "method": {"name": "r²SCAN on a slab", "program": "dft", "known_error": "In our r²SCAN tests, work functions were 0.2 eV too low on average and up to 0.7 (37 faces of 16 crystals), and five elements' mean surface energies within 21% of measurement; compounds' are untested."}, "notes": ["The surface stress is rough: in our test on one face of a metal, it went from 0.8 to 1.9 N/m with the mesh and the thickness.", "The cut isn't flat, but goes round some atoms.", "The cut breaks 16.8 Nb–As (2.61 to 2.80 Å), 13.4 Nb–Nb (3.23 to 3.34 Å), 6.7 Nb–Pd (2.96 Å) and 5.0 Pd–As (2.53 to 2.76 Å) bonds per nm², for the two new faces together.", "The slab's two sides differ, so its energy and stress are their means, and any pair of numbers is in the order of the terminations.", "The slab is bare and stoichiometric. A learned potential (PET-OMat) chose its cut and starting positions, from which r²SCAN relaxed it, with its middle held. A reconstruction may have been missed, and no other thickness was tried."], "structure": {"cell": {"a": 16.726, "c": 3.569}, "sites": [["Nb", "3j", 0.018, 0.4681, 0], ["Nb", "3j", 0.2064, 0.6707, 0], ["Nb", "3j", 0.3624, 0.34, 0], ["Nb", "3j", 0.4056, 0.1601, 0], ["Nb", "3j", 0.5782, 0.3786, 0], ["Nb", "3k", 0.0084, 0.3124, 0.5], ["Nb", "3k", 0.046, 0.1335, 0.5], ["Nb", "3k", 0.1312, 0.7787, 0.5], ["Nb", "3k", 0.2612, 0.1716, 0.5], ["Pd", "3k", 0.18, 0.5181, 0.5], ["As", "1a", 0, 0, 0], ["As", "1d", "1/3", "2/3", 0.5], ["As", "1f", "2/3", "1/3", 0.5], ["As", "3j", 0.0433, 0.8232, 0], ["As", "3j", 0.1396, 0.4005, 0], ["As", "3j", 0.2188, 0.0396, 0], ["As", "3k", 0.0706, 0.5986, 0.5], ["As", "3k", 0.4471, 0.2918, 0.5], ["As", "3k", 0.4902, 0.1122, 0.5]], "relaxed_in": "r²SCAN", "starting_structure": "a measured one from the Crystallography Open Database", "slab": {"atoms": 51, "thickness_A": 14.5, "surface_cell": {"a": 3.57, "b": 16.73, "gamma": 90.0}}}, "values": {"mean_surface_energy_J_per_m2": 1.74, "work_function_eV": [3.95, 4.18], "mean_tensile_surface_stress_averaged_over_directions_N_per_m": 0.1, "outer_atoms_move_out_from_slab_middle_A": [{"Nb": -0.39}, {"As": 0.02}]}, "ground_state": {"method": "r²SCAN", "program": "dft", "energy_above_hull_meV_per_atom": 36, "magnetic_order": "none"}, "notes_on_the_results": {"notes": ["Another cut of this face gives 1.71 J/m², as the mean of its two sides."]}, "run_times": {"this_property": ["The learned potential PET-OMat, first guess at the structure, which DFT may not use (51 atoms): 12 s on 4 vCPUs (AMD EPYC).", "The learned potential PET-OMat, screening and relaxations of candidate slabs, 3 runs (at most 112 atoms): from 2.1 min (1 face) to 5.6 min (4 faces) on 16 vCPUs (AMD EPYC), summing to 9.8 min.", "r²SCAN relaxation in a fixed cell, 6 runs (cell with vacuum): from 2.4 min (51 atoms, 33 k-points, 7 steps) to 7.8 min (102 atoms, 22 k-points, 7 steps) on 16 vCPUs (AMD EPYC), summing to 34 min.", "r²SCAN single point, 9 runs: from 1.7 min (51 atoms, 64 k-points, cell with vacuum) to 9.9 min (102 atoms, 32 k-points, cell with vacuum) on 16 vCPUs, summing to 48 min.", "Together these used 24 vCPU-hours.", "These runs were for 6 cuts of its faces together."]}}